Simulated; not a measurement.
{"step": "Al(CH3)2Cl* → Al(CH3)2* + Cl*", "face": "RuAl(100)", "about": "Part of a network of reactions for the thermal atomic layer deposition of RuAl on itself. The slab was cut from the crystal at rev-vdW-DF2's lattice (a = 2.993 Å), and is 8.8 Å thick, with its lowest 57% of atoms held and Al outermost. In rev-vdW-DF2 it had the lowest surface energy of 8 endings of 5 low-index faces that aren't polar, each in its smallest cell, at chemical potentials midway between those of the film's equilibria with its two neighbouring solids. In rev-vdW-DF2's tests of this slab with Cl, CO and an adatom, a finer k-mesh than the energies' moved an energy of adsorption by up to 0.02 eV (0.9%), a wider cell (where the site was the same) by 0.02 eV (0.9%), and more held layers by 0.02 eV (1.2%), where the percentages are of those energies' mean size.", "method": "Plane-wave PAW DFT in our DFT code. rev-vdW-DF2 made the structures and vibrations, from starts that learned potentials proposed, and r²SCAN+rVV10, optB88-vdW and RPBE are single points on those structures. optB88-vdW is close kin to rev-vdW-DF2, so their agreement shows little, and RPBE has no dispersion, so it binds large fragments too weakly. A star marks what is adsorbed. Each fragment is alone in its cell on a clean face, where a film that grows is crowded and rough. Energies are electronic, with no zero-point energy unless they say so. The slab is Al48Ru36, with its lowest 48 atoms held, in a cell of 1.07 nm² by 27.5 Å, with a dipole correction. Its k-mesh is 2×2 shifted for structures and 3×3 for energies, which are extrapolated from a Gaussian smearing of 0.2 eV. Each energy had a search for lower electronic states. rev-vdW-DF2's also tested for a magnet, and the other methods have spin only where it found one. Wavenumbers are with the slab held still, so by the reduced mass the stretch of a bond to one of its atoms is too low, by up to about half where that atom is much the lighter. Reactants and products are each at their lowest found, and apart, from runs that aren't among those timed here. For a metal complex that any cycle doses, a whole silane, H2, O2, O3 and N2O, that is only among the forms in which it lands from the gas. Free molecules and solids were relaxed in rev-vdW-DF2 too, in cells and meshes of their own, and each method has one cutoff for them and the slab. Atoms count as bonded within 1.22 times the sum of their covalent radii plus 0.1 Å, and hollows of different stacking aren't told apart.", "search": "The learned potential PET-MAD began 18 scans and 40 guesses with the bonds half made, and refined the lowest, which it also tried at 24 other places. Another learned potential climbed from 32 copies of the lowest tops. DFT tried 4 of the lowest paths, and a lower one may exist. Moves between sites and conformers are taken to be faster than the step. One calculator jumped between all these structures, which is the likely cause of any warning on its trajectory's energy.", "known_errors": ["Against 15 barriers of small molecules on Ru, Rh, Ir and NiAl, derived from measurements (three are those of functionals that match molecular beams, one of them RPBE), the mean absolute error was 0.41 eV (46% of the mean size) in rev-vdW-DF2, 0.50 (55%) in r²SCAN+rVV10, 0.35 (39%) in optB88-vdW and 0.16 (18%) in RPBE. On average rev-vdW-DF2 put the 7 from the gas 0.56 eV (77%) too low, the 5 splittings on the surface 0.29 eV (31%) too low and the 3 recombinations 0.28 eV (22%) too high. In rev-vdW-DF2, 29 differences between them of over 0.2 eV (0.87 on average) were 58% off, and 86% had the right sign. So rev-vdW-DF2 missed our pass mark (0.2 eV and 25%, with differences under 50% off and 85% right in sign). RPBE met it. Trends between faces are barely tested. No measured case had a halogen, a precursor or a large ligand, or was on Mo or a silicide.", "In all 26 whole reactions that were checked against tabulated enthalpies (of metal halides, carbonyls and RuO₄), all four methods put the way from the gaseous precursor to the film too far uphill, by a mean 1.6 to 1.9 eV a molecule (47% to 57% of the mean size). Their spread doesn't show this error, and how it's shared among the steps is unknown.", "A random 162 steps were searched again on PET-MAD alone, about three times as hard and from another seed. In rev-vdW-DF2 its top was over 0.1 eV lower (about 14% of a typical barrier) in 24, and that much higher in 11. Only 10 of the lower ones were converged saddles that lead to the products, and those were at most 0.5 eV lower.", "As a test of the program alone, VASP made r²SCAN+rVV10 single points on the same structures for 1099 steps of smaller fragments without spin. Its barriers differed from our DFT code's by a mean 0.004 eV (0.6% of their mean size), and by at most 0.03."], "outcome": "The top is a saddle that was converged on DFT's forces, with a negative curvature along its mode. DFT relaxations from its two sides gave the structures before and after it. Those could stop at 0.05 eV/Å, so either may be a shelf and no true minimum.", "top_above_the_reactants_eV": {"rev-vdW-DF2": 0.54, "r²SCAN+rVV10": 0.67, "optB88-vdW": 0.51, "RPBE": 0.46, "range": "0.21 eV, 39% of their mean size (0.16 eV without RPBE)"}, "top_above_the_free_molecule_eV": {"rev-vdW-DF2": -1.24, "r²SCAN+rVV10": -1.28, "optB88-vdW": -1.28, "RPBE": -0.42, "range": "0.86 eV, 82% of their mean size (0.04 eV without RPBE)", "signs": "agree"}, "reaction_energy_eV": {"rev-vdW-DF2": 0.54, "r²SCAN+rVV10": 0.68, "optB88-vdW": 0.52, "RPBE": 0.38, "range": "0.30 eV, 57% of their mean size (0.16 eV without RPBE)", "signs": "agree"}, "rates": {"about": "By transition-state theory, at kT/h over the highest in free energy of the top and the two sides, with no tunnelling, diffusion or count of equivalent paths. Where two fragments meet, a constant is per site, and is to be multiplied by both coverages. The adsorbate's atoms vibrate harmonically on a rigid slab, with imaginary modes and those under 50 cm⁻¹ raised to that, which understates the entropy of what is loosely bound.", "°C": [200, 300, 400], "forward": {"rev-vdW-DF2_zero_point_change_to_the_top_eV": -0.02, "rev-vdW-DF2_prefactor_over_the_top_at_300_°C_per_s": "9.3e+12", "log10_rate_constant_per_s": {"rev-vdW-DF2": [7.4, 8.4, 9.1], "r²SCAN+rVV10": [6.0, 7.2, 8.1], "optB88-vdW": [7.7, 8.7, 9.3], "RPBE": [8.2, 9.1, 9.7], "range": [2.2, 1.9, 1.6], "range_without_RPBE": [1.7, 1.5, 1.2]}}, "backward": {"rev-vdW-DF2_zero_point_change_to_the_top_eV": 0.0, "rev-vdW-DF2_prefactor_over_the_top_at_300_°C_per_s": "7.2e+11", "log10_rate_constant_per_s": {"rev-vdW-DF2": [11.9, 11.9, 11.9], "r²SCAN+rVV10": [11.9, 11.9, 11.9], "optB88-vdW": [11.9, 11.9, 11.9], "RPBE": [10.9, 11.1, 11.2], "range": [1.0, 0.8, 0.7], "range_without_RPBE": [0.0, 0.0, 0.0]}}, "from_the_gas": {"about": "Of an ideal gas that is trapped at every collision, and then either leaves or takes this step, on 15 sites a nm².", "collisions_per_site_and_s_at_10_Pa": [8400.0, 7600.0, 7000.0], "log10_chance_per_collision": {"rev-vdW-DF2": [0.0, 0.0, 0.0], "r²SCAN+rVV10": [0.0, 0.0, 0.0], "optB88-vdW": [0.0, 0.0, 0.0], "RPBE": [-1.7, -2.3, -2.7], "range": [1.7, 2.3, 2.7], "range_without_RPBE": [0.0, 0.0, 0.0]}}}, "in_rev-vdW-DF2": {"apart": {"Al(CH3)2Cl*": "Al to 4 Al and 1 Ru; C to 1 Al; Cl to 1 Al", "Al(CH3)2*": "Al to 4 Al and 1 Ru; C to 1 Al", "Cl*": "Cl to 1 Al"}, "along_the_path": {"before": {"eV_against_the_top_on_the_structures_mesh": -0.55, "parting_Al1–Cl10_Å": 2.35, "bonded": "Al to 4 Al and 1 Ru; C to 1 Al; Cl to 1 Al"}, "top": {"eV_against_the_top_on_the_structures_mesh": 0.0, "parting_Al1–Cl10_Å": 3.73, "bonded": "Al to 4 Al and 1 Ru; C to 1 Al; Cl to 2 Al"}, "after": {"eV_against_the_top_on_the_structures_mesh": -0.08, "parting_Al1–Cl10_Å": 4.62, "bonded": "Al to 4 Al and 1 Ru; C to 1 Al; Cl to 1 Al"}}, "at_the_top": {"bonds_to_the_slab_Å": {"Al1–Ru(s)": [2.46], "Al1–Al(s)": [2.59, 2.84, 2.87, 3.02], "C6–Al(s)": [2.33], "Cl10–Al(s)": [2.37, 2.75]}, "own_bonds_Å": {"Al1–C2": 1.97, "Al1–C6": 2.09}, "bader_charge_e": -0.44, "bader_charges_e": {"Al1": 1.99, "C2": -0.71, "C6": -0.87, "Cl10": -0.86}, "work_function_eV": {"clean": 3.36, "with_it": 3.75}, "d_band_centre_of_the_bonded_atoms_when_clean_eV": -1.24, "largest_move_of_a_slab_atom_Å": 0.53, "wavenumbers_cm-1": "16i 64 85 85 88 142 179 190 210 212 215 282 462 527 593 620 628 673 1176 1205 1375 1386 1394 1396 2896 2918 2946 2986 2986 2994", "structure_Å": "Al1 0.00 0.00 1.73; C2 0.30 -1.10 3.34; H3 1.12 -0.69 3.95; H4 0.56 -2.15 3.11; H5 -0.60 -1.11 3.96; C6 -0.38 1.90 2.51; H7 -1.20 1.59 3.18; H8 0.55 2.02 3.10; H9 -0.65 2.93 2.21; Cl10 -3.68 0.32 2.25; Ru(s) 0.00 -0.22 -0.73; Al(s) 2.27 0.21 0.04; Al(s) -2.27 -0.66 0.09; Al(s) 0.46 -2.47 0.05; Al(s) -0.46 2.03 0.19; Al(s) -4.48 0.98 0.12"}}, "run_times": ["a search for a fragment's poses with the learned potential PET-MAD (94 atoms): 673 s on 16 vCPUs (AMD EPYC).", "a search for a step's saddles with the learned potential PET-MAD (94 atoms): 1,490 s on 16 vCPUs (AMD EPYC).", "rev-vdW-DF2 search for a saddle and its ends in our DFT code, with the learned potential PET-MAD choosing the steps, 2 runs (94 atoms): 412 to 2,133 s each on 16 vCPUs (AMD EPYC).", "rev-vdW-DF2 relaxation of a slab in our DFT code (84 atoms): 28 s on 16 vCPUs (AMD EPYC).", "rev-vdW-DF2 single point on a slab in our DFT code, with a search for lower electronic states, 3 runs (84 to 94 atoms): 16 to 299 s each on 16 vCPUs (AMD EPYC).", "r²SCAN+rVV10 single point on a slab in our DFT code, with a search for lower electronic states, 2 runs (84 to 94 atoms): 105 to 180 s each on 16 vCPUs (AMD EPYC).", "optB88-vdW single point on a slab in our DFT code, with a search for lower electronic states, 2 runs (84 to 94 atoms): 30 to 85 s each on 16 vCPUs (AMD EPYC).", "RPBE single point on a slab in our DFT code, with a search for lower electronic states, 2 runs (84 to 94 atoms): 25 to 55 s each on 16 vCPUs (AMD EPYC).", "searches for saddles and their ends with a learned potential, and not DFT (94 atoms): 23 s on one shared H100.", "rev-vdW-DF2 force constants of an adsorbate by finite differences in our DFT code, 2 runs (94 atoms): 542 to 596 s each on 16 vCPUs (AMD EPYC)."]}